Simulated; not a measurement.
{"formula": "AgPd(IO3)3", "space_group": "P-1", "property": "elastic stiffness", "method": {"name": "r²SCAN, from the stresses under strains of about 1% with the atoms relaxed, at 0 K", "program": "dft", "known_error": "In our tests of r²SCAN on semiconductors and insulators without moments, the bulk modulus was typically 6% from the measured one (167 crystals), and the shear modulus 4%, mostly too high (57)."}, "notes": ["The constants are the independent ones, in Voigt's notation, with x along a and y in the plane of a and b.", "The first three moduli are a polycrystal's, as Hill's means of Reuss's and Voigt's bounds, and they give the sound speeds and the Debye temperature. The hydrostatic bulk modulus is a single crystal's, in the limit of zero pressure. The minimum conductivity is Cahill's estimate of what vibrations alone would carry in the same solid fully disordered, at high temperature, and isn't the crystal's.", "An elastically stable crystal can still have unstable vibrations.", "The values leave out spin–orbit coupling.", "The remaining notes are on the crystal's structure and ground state.", "r²SCAN puts Cu's and Ag's filled d levels too high, so such a compound's gap is typically 0.8 to 1.5 eV too narrow, and can close."], "caution": "Some of these results are doubtful; see the notes after them.", "structure": {"cell": {"a": 7.385, "b": 8.078, "c": 8.519, "alpha": 63.18, "beta": 76.7, "gamma": 82.74}, "sites": [["Ag", "2i", 0.3085, 0.164, 0.1635], ["Pd", "1a", 0, 0, 0], ["Pd", "1b", 0, 0, 0.5], ["I", "2i", 0.2588, 0.6448, 0.7632], ["I", "2i", 0.2815, 0.2054, 0.5992], ["I", "2i", 0.3045, 0.7114, 0.2145], ["O", "2i", 0.0817, 0.2222, 0.7703], ["O", "2i", 0.107, 0.861, 0.7236], ["O", "2i", 0.137, 0.2272, 0.438], ["O", "2i", 0.2198, 0.56, 0.0018], ["O", "2i", 0.2724, 0.9329, 0.014], ["O", "2i", 0.3253, 0.4466, 0.5065], ["O", "2i", 0.3319, 0.828, 0.3469], ["O", "2i", 0.4512, 0.3282, 0.8649], ["O", "2i", 0.4781, 0.764, 0.6874]], "relaxed_in": "r²SCAN", "starting_structure": "a measured one from the Crystallography Open Database"}, "values": {"bulk_modulus_GPa": 27.1, "shear_modulus_GPa": 9.6, "young_modulus_GPa": 25.7, "poisson_ratio": 0.34, "elastically_stable": true, "elastic_constants_GPa": {"C11": 32.5, "C12": 21.0, "C13": 24.6, "C22": 35.0, "C23": 22.0, "C33": 58.7, "C44": 9.4, "C55": 15.0, "C66": 19.6, "C14": 0.8, "C15": 6.5, "C16": 2.8, "C24": 4.7, "C25": -0.6, "C26": 1.3, "C34": -7.7, "C35": -3.1, "C36": -4.9, "C45": 0.7, "C46": 1.4, "C56": -6.6}, "density_g_per_cm3": 5.56, "hydrostatic_bulk_modulus_GPa": 25.1, "bulk_modulus_bounds_GPa": [25.1, 29.0], "shear_modulus_bounds_GPa": [6.4, 12.7], "universal_anisotropy_index": 5.0, "bulk_over_shear_modulus": 2.83, "young_moduli_along_x_y_z_GPa": [9.9, 15.8, 21.0], "linear_compressibilities_along_x_y_z_per_TPa": [27.9, 15.6, -3.62], "longitudinal_sound_speed_km_per_s": 2.68, "transverse_sound_speed_km_per_s": 1.31, "mean_sound_speed_km_per_s": 1.47, "debye_temperature_K": 175, "minimum_lattice_thermal_conductivity_W_per_m_K": 0.47}, "ground_state": {"method": "r²SCAN", "program": "dft", "energy_above_hull_meV_per_atom": 6, "magnetic_order": "none"}, "notes_on_the_results": {"notes": ["The crystal is so anisotropic that its polycrystal's shear modulus, and what follows from that, is only a rough guide."]}, "run_times": {"this_property": ["r²SCAN relaxation in a fixed cell for the elastic constants, 13 runs (28 atoms, 48 k-points): from 30 s (3 steps) to 3.4 min (9 steps) on 16 vCPUs (Intel Xeon), summing to 19 min."]}}